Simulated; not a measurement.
{"formula": "YTaO4", "space_group": "P2/c", "property": "point defect", "of": {"defect": "F on O's site", "site": ["O", "4g", 0.2512, 0.0841, 0.5994]}, "method": {"name": "r²SCAN supercell at one k-point, searched from several starting structures in PBEsol, corrected for its size, and set against HSE06's band edges", "program": "VASP 6.6.1, with our DFT code for the band edges and the permittivity, and pydefect 0.10.1 for the correction", "known_error": "Twenty donors' levels were 0.15 eV from measured ones on average, but the seven deeper than 0.1 eV were 0.4 off and the worst 1.4; formation energies were 0.5 eV off for Schottky and Frenkel pairs, nearly all in halides, and a like calculation of neutral oxygen vacancies was 0.8 eV off."}, "notes": ["Charges from +1 to −1 were calculated, in a supercell of 72 atoms whose images lie 9.5 Å apart. There, at one mean-value k-point, away from Γ, VASP relaxed nine defect structures with PBEsol, and then, with r²SCAN, the best at each charge that the defect held. A relaxation stops, often at its first step in the second functional, once it is predicted to gain under 4 meV more in the first or 8 meV in the second, and that gain is counted. One that runs out of steps may have up to 50 meV left. The size correction (after Kumagai and Oba) uses a static permittivity of 13 to 21 by axis. Of two sites it is on the one that is lowest at a charge of +1, by 0.32 eV in PBEsol. Its other charges were started only there, and on another site its levels may differ.", "Only the nearest neighbours are listed, so longer bonds may be left out. In such a compound of Ta, HSE06's gap may be too wide as well as too narrow, and the levels' depths err with it. The edges' error also passes into the formation energies of charged states, and of those with a shallow or localised carrier.", "The remaining notes are on the crystal's structure and ground state.", "In a wide-gap oxide of Ti, V, Nb, Ta, Mo or W, the gap in r²SCAN is typically 0 to 15% below the measured edge of absorption, by our tests."], "caution": "Some of these results are doubtful; see the notes after them.", "values": {"host_band_gap_eV": 5.67, "stable_charges": [1, 0], "further_charges_may_be_stable": true, "transition_levels": [{"charges": "+1/0", "above_valence_band_eV": 4.45, "below_conduction_band_eV": 1.22, "kind": "electron localised at the defect"}], "formation_energy_with_fermi_level_at_valence_band_top_eV": {"+1": -3.56, "0": 0.89}, "formation_energy_with_fermi_level_in_mid_gap_eV": -0.73, "growth_for_these_energies": {"favours_the_defect": "most", "chemical_potentials_from_elements_at_0_K_eV": {"F": -4.68, "O": -4.37}, "in_equilibrium_with": ["elemental Ta", "solid YF₃ from the Materials Project", "solid Ta₄O₅ (structure by analogy)"]}, "unpaired_electrons": {"+1": 0, "0": 1}, "capture_of_a_carrier": {"charge_before": 0, "captures": "hole", "zero_phonon_line_eV": 4.45, "relaxation_energy_eV": 0.93, "mean_phonon_energy_meV": 76, "huang_rhys_factor": 12.3, "classical_barrier_to_nonradiative_capture_eV": 3.33, "emission_peak_if_radiative_eV": 3.52, "emission_width_at_300_K_eV": 0.66}}, "structure": {"cell": {"a": 5.115, "b": 5.459, "c": 5.305, "beta": 96.46}, "sites": [["Y", "2e", 0, 0.234, 0.25], ["Ta", "2f", 0.5, 0.6947, 0.25], ["O", "4g", 0.2512, 0.0841, 0.5994], ["O", "4g", 0.2683, 0.4367, 0.9925]], "relaxed_in": "r²SCAN", "starting_structure": "a measured one from the Crystallography Open Database"}, "ground_state": {"method": "r²SCAN", "program": "our DFT code", "energy_above_hull_meV_per_atom": 0, "magnetic_order": "none"}, "notes_on_the_results": {"notes": ["Aligned by the mean electrostatic potential, HSE06's valence-band top lies 0.73 eV below r²SCAN's, and its conduction-band bottom 0.38 eV above r²SCAN's, whose gap is 4.56 eV with the supercell's settings. These values leave out spin–orbit coupling, which narrows the ground state's gap by 0.03 eV. Unless it is said below, a deep level stays put while those edges move, so its depth changes by that edge's shift.", "At the level (+1/0) the electron is localised on a single Ta (one with 1 F and 5 O neighbours). Its energy is taken from the orbital that it fills, in the distorted cell with that orbital empty, since r²SCAN would spread it out, and moves with the conduction-band bottom from r²SCAN to HSE06. It isn't known whether the defect can turn negative, since no starting structure put a second electron into the first one's distortion.", "At a charge of +1, it has 1 Ta at 2.05 Å and 2 Y at 2.39 to 2.44 Å, where O had 1 Ta at 1.87 Å and 2 Y at 2.29 to 2.35 Å. At a charge of 0 the defect has the localised electron. 77% of its orbital is on one Ta. The Ta's 5 bonds to O, of 1.84 to 2.17 Å, lengthen by between 0.02 and 0.12 Å, and its bond to F, of 2.05 Å, lengthens by 0.06 Å.", "At a charge of 0 the defect can capture a hole from the valence-band top, which frees 4.45 eV. The atoms then move, by 1.8 amu^½ Å in mass-weighted distance, and give 0.93 eV to phonons, so the emission peaks at 3.52 eV. Of that relaxation, 0.32 eV is the correction for the cell's size, mostly for the ions' polarisation beyond it. The motion and its forces are only those within the cell. By the forces that set off that motion, the phonons' mean energy is 76 meV, and so the Huang–Rhys factor is 12. That makes the band 0.62 eV wide at half its height in the cold, and 0.66 eV at 300 K. The two states' parabolas cross 3.3 eV up, which is the classical barrier to capture without light. Any error in HSE06's gap passes into these energies. Stiff modes rule the phonons' mean energy, so the Huang–Rhys factor is a lower bound. The hole is taken from its band's edge, though by this method it first traps itself in this crystal, by 0.50 eV, which would lower the zero-phonon line by as much. In our tests in GaN, this method's emission peaks were 0.15 to 0.9 eV too low.", "At a charge of −1 the extra electrons spread widely from each of the search's usual starting structures that settled in PBEsol, whose conduction band lies too low. So four distorted starting structures were relaxed again at a k-point where that band lies 0.19 eV higher. None gave a settled structure with those electrons localised in the gap. A DX centre isn't ruled out.", "By this method an electron also traps itself in the perfect crystal, by 0.49 eV, so no more than the rest of its depth binds it to the defect.", "F₂ and O₂ are taken as no richer than at 1000 K and 1 bar, and all else is at 0 K. With the Fermi level less than 3.56 eV above the valence-band top its energy is below zero, so it would form until it had pushed the Fermi level back."]}, "run_times": {"this_property": ["Our DFT code, r²SCAN single point (12 atoms, 72 k-points): 7 s on 4 vCPUs (AMD EPYC).", "Our DFT code, HSE06 single point with band energies (12 atoms, 40 k-points, bands at 4 k-points): 84 s on 16 vCPUs (Intel Xeon).", "Our DFT code, r²SCAN single point with band energies (12 atoms, 126 k-points, bands at 4 k-points): 8 s on 4 vCPUs (AMD EPYC).", "Our DFT code, r²SCAN DFPT Γ-point phonons, permittivity and Born charges with their ground state (12 atoms, 72 k-points, further k-points of its own for the field's response): 16 s on 16 vCPUs (AMD EPYC).", "pydefect, finite-size charge corrections, 13 runs: 2 to 4 s each on 4 vCPUs, summing to 34 s.", "Its runs, timed or not, include those on the perfect crystal, and any on an element, but not those behind its hull of competing phases."]}}